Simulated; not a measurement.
{"formula": "NbCrSi", "space_group": "Pnma", "property": "plasma frequency and Fermi velocity", "method": {"name": "r²SCAN", "program": "The DFT code and BoltzTraP2 26.3.1", "known_error": "In our tests on 28 metals, its plasma frequencies missed the measured ones by 13% in the median and were mostly too high, most of all in the magnets Fe and FeSn, at 1.7 and 2.6 times the measured."}, "notes": ["BoltzTraP2 interpolated the bands from 216 irreducible k-points. The sums over the Fermi surface are at 300 K, without spin–orbit coupling. The plasma frequency is Drude's, unscreened. All electrons are taken to have one mean free path λ, which isn't calculated. Correlations that make electrons heavier are left out.", "These are the figures of the magnetic order that is given, and can change much with that order.", "The remaining notes are on the crystal's structure and ground state.", "r²SCAN can give a metal moments that are too large, or that the real one lacks, and can choose the wrong order."], "caution": "Some of these results are doubtful; see the notes after them.", "values": {"plasma_frequency_eV": 1.48, "rms_fermi_velocity_1e5_m_per_s": 2.29, "resistivity_times_mean_free_path_1e-16_ohm_m2": 53.7, "lowest_plasma_frequency_eV": 1.46, "highest_plasma_frequency_eV": 1.51, "resistivity_times_mean_free_path_along_best_axis_1e-16_ohm_m2": 52.1, "resistivity_times_mean_free_path_along_worst_axis_1e-16_ohm_m2": 57.1}, "structure": {"cell": {"a": 6.297, "b": 3.679, "c": 7.601}, "sites": [["Nb", "4c", 0.0348, 0.25, 0.1732], ["Cr", "4c", 0.1368, 0.25, 0.555], ["Si", "4c", 0.2583, 0.25, 0.8638]], "relaxed_in": "r²SCAN", "starting_structure": "a calculated one from the Open Quantum Materials Database"}, "ground_state": {"method": "r²SCAN", "program": "dft", "energy_above_hull_meV_per_atom": 0, "magnetic_order": "antiferromagnetic"}, "notes_on_the_results": {"notes": ["The plasma frequency is 1.51 eV along a, 1.48 along b and 1.46 along c, with a root mean square of 1.48. On their own k-mesh, these sums have 0.23 states per eV and atom at the Fermi level.", "The resistivity times λ is 52.1 × 10⁻¹⁶ Ω m² along a, 52.2 along b and 57.1 along c, with a harmonic mean of 53.7.", "In this method it has few carriers, whose number rests on a slight overlap of the bands, so these figures are only rough."]}, "run_times": {"this_property": ["r²SCAN single point with band energies, 3 runs (12 atoms, 500 k-points, spin-polarised): from 48 s (bands at 320 k-points) to 1.8 min (bands at 216 k-points) on 16 vCPUs, summing to 3.8 min.", "BoltzTraP2, band interpolation and Boltzmann transport, 2 runs (12 atoms): 4 s (10 bands, 84 irreducible k-points) and 5 s (12 bands, 216 irreducible k-points) on 4 vCPUs (AMD EPYC).", "Together these used 61 vCPU-minutes."]}}